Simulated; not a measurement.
{"formula": "Tl", "space_group": "Im-3m", "property": "orbital make-up of the electronic states", "method": {"name": "r²SCAN, with Löwdin's projections of the states", "program": "our DFT code", "known_error": "In our tests on 61 crystals, our DFT code and VASP agreed within 0.05 eV on a centre and 1 point on a share nine times in ten, but another choice of orbitals often changes a share by 10 to 60% of itself, and typically moves a centre by 0.1 eV, or by 0.3 for an early metal's d and 0.7 for a metal's p."}, "notes": ["Our DFT code projects the states on free atoms' orbitals, made orthogonal by Löwdin's method, and our own script averages over energy, so counts and shares are approximate.", "A shell's centre is the mean energy of the middle 80% of its filled states, over all its element's atoms, and its marks are the means around their 10% and 90% points. Its count includes its share of the bonds, so a formally empty shell has one too.", "Energies are from the Fermi level, and states are counted down to −17 eV. A shell may have gaps between its marks, so its centre is a mean and needn't be a level. Weight in a distant band can pull a mark far out, and the centre too.", "Densities of states are of both spins, and are converged to about 5%, except beside narrow peaks and in dips. Those at the Fermi level are averaged over about 0.1 eV, so beside a steep edge they take in its tail.", "The rest of the states lies in shells that aren't named, such as most elements' outer s, or in no orbital, as between the atoms.", "These states are calculated without spin–orbit coupling, which would split Tl 6p."], "structure": {"cell": {"a": 3.919}, "sites": [["Tl", "2a", 0, 0, 0]], "relaxed_in": "r²SCAN", "starting_structure": "a calculated one from the Materials Project"}, "values": {"filled_shells": {"Tl 6s": {"electrons_per_atom": 1.6, "centre_eV": -5.73, "lower_mark_eV": -8.6, "upper_mark_eV": -2.7}, "Tl 6p": {"electrons_per_atom": 1.5, "centre_eV": -3.19, "lower_mark_eV": -8.5, "upper_mark_eV": -0.4}}, "states_at_the_fermi_level_per_eV_per_atom": 0.44, "mean_states_per_eV_per_atom_in_ranges_from_the_fermi_level": {"−1.5 to 0 eV": 0.52, "−0.3 to 0 eV": 0.47, "0 to 0.3 eV": 0.44, "0 to 1.5 eV": 0.47}, "shares_at_the_fermi_level_percent": {"Tl 6p": 76, "Tl 6s": 21, "the rest": 2}, "states_at_the_fermi_level_per_eV_per_atom_of_its_element": {"Tl 6s": 0.095, "Tl 6p": 0.34}}, "ground_state": {"method": "r²SCAN", "program": "our DFT code", "energy_above_hull_meV_per_atom": 5, "magnetic_order": "none"}, "notes_on_the_results": {"notes": ["Within 1.5 eV of the Fermi level the density of states, per eV and atom and averaged over about 0.1 eV, is highest (0.68) at −0.70 eV. Within 1.5 eV of the Fermi level it is lowest (0.34) at the lower end of that range.", "The remaining notes are on the crystal's structure and ground state.", "r²SCAN puts another form of this element lower, and its energy above the hull is measured from that."]}, "run_times": {"this_property": ["Our DFT code, r²SCAN single point with density of states (1 atom, 13×13×13 k-mesh, 24×24×24 k-mesh for the density of states): 3 s on 4 vCPUs (AMD EPYC)."]}}